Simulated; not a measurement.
{"title": "On β-ZrF₄(100), one Zr atom takes 2 H in exchange for the surface's halide", "sort": "ligand exchange", "process": "A model of a step in thermal atomic layer etching. Materials and reagents are varied systematically, so this pair needn't be a known or workable etch.", "surface": "β-ZrF₄(100). The reacting atom is one of the top Zr atoms, chosen for its low coordination. It starts with 6 F as neighbours, of which 1 F is terminal.", "notation": "Each energy is that of its equation's right side less the left, so it's negative where energy is released. What isn't in square brackets is a gas.", "series": [{"series": "On fluorides and fluorinated surfaces, a metal atom takes 2 H in exchange for the surface's halide", "what_changes": "the surface", "here": "β-ZrF₄(100)"}, {"series": "On surfaces of ZrF₄, a metal atom takes 2 H in exchange for the surface's halide", "what_changes": "the face or the site", "here": "β-ZrF₄(100)"}, {"series": "On β-ZrF₄(100), one Zr atom takes 2 of an anionic ligand in exchange for the surface's halide", "what_changes": "the ligand", "here": "H"}, {"series": "On β-ZrF₄(100), one Zr atom takes one H after another", "what_changes": "their number", "here": 2}], "method": {"slab": "The slab was cut from the crystal, at r²SCAN+rVV10's lattice, as a stoichiometric and nonpolar one whose ending the learned potential PET-MAD chose. Both its sides were relaxed in r²SCAN+rVV10 before its lowest atoms were held. For this record DFT relaxed all but the 54 held atoms of the slab's 160 (Zr₃₂F₁₂₈), in a periodic cell of 12.59 by 12.59 Å at 75° (1.54 nm²) that is 32.5 Å high.", "dft": "Plane-wave PAW DFT in our DFT code, with a cutoff of 570 eV (around which the plane waves fade out), the Γ point alone, Gaussian smearing of 0.02 eV and a dipole correction. Each gas is one molecule in a box, at the same cutoff. Structures were converged on r²SCAN+rVV10's own forces, to 0.03 eV/Å unless a doubt says otherwise, by our optimiser, in which a learned potential only chooses the next point. Each energy is then a single point with a search for lower electronic states, magnetic ones included. The values in HSE06-D3(BJ), rev-vdW-DF2, RPBE and ωB97M-V are such single points on r²SCAN+rVV10's structures, and not those methods' own minima or saddles. RPBE has no dispersion term, so can put a state that dispersion binds, as it does a large adsorbed molecule, far too high.", "search": "Each changed surface was searched with the potential PET-MAD-S 1.6, learned from r²SCAN without spin, with D3(BJ) added, in 144 to 480 relaxations from random starts, short hot dynamics, ligands placed anew and hops of anions. Only forms in which every ligand is whole and bonded to the reacting atom, and no other metal atom has moved by over 1.6 Å, were counted. Those counts include a deeper search, from new starts and with more moves of anions, for the surface with 2 H on its Zr atom and 2 F fewer and the surface without its Zr atom and 4 F. The vacancy was also searched without the limit on moves, which gained 0.1 eV at most. More starts were then made from these states' forms and their relatives' (with other ligands, or more or fewer, on this slab or a like one), and most were first relaxed and ranked with a second learned potential. Such a start led DFT to the given form of [the surface with 1 H on its Zr atom and 1 F fewer]. This record's counts and times leave out that ranking, and the starts that weren't kept. Molecules' shapes and spins were searched with the learned potential OrbMol-v2. DFT relaxed the lowest one or few of each, and its own lowest is given. A lower form may exist.", "crystal": "The bulk crystal is ZrF₄ in the space group C2/c, relaxed in r²SCAN+rVV10, with a 3×3×4 mesh of k-points."}, "known_errors": ["This sort missed our check against the temperatures at which chlorosilanes and TiCl₄ begin to etch fluoride powders, which tests only an order. Over 17 cases, the energy of an atom's whole removal from one flat face in r²SCAN+rVV10 put 28 of 38 like pairs (74%) in the measured order, where the mark was 75% and chance gives 50%. Those cases rest on seven slabs, and no other ligand or sort of surface was tested.", "A search with twice the effort and another seed led DFT to a form of one of the changed surfaces over 0.1 eV lower in 11 of 46 repeated cases (by up to 1.33 eV). Those repeats were made without any deeper search. On halides, slabs with 1.5 to 2.1 times the atoms changed 12 cases' energies by 0.076 eV on average (2.1% of their mean size), and by at most 0.22. VASP, on the same structures and where it found the same total moments, changed 26 cases' energies by 0.035 eV on average (1.3% of their mean size), and by at most 0.18. A finer k-mesh changed 24 cases' energies by 0.007 eV on average (0.2% of their mean size), and by at most 0.08.", "With two or more ligands on the atom, one search alone can miss a far lower form. ", "Molecules and crystals passed our check of the changes between like cases, against measured or tabulated enthalpies, which include the vibrations that these energies lack. r²SCAN+rVV10's mean errors, with their shares of the enthalpies' mean size, were 0.17 eV (5%) for 19 sublimations of halides, 0.10 eV (9%) for 13 gaseous dimers and adducts, 0.31 eV (33%) for 9 gas reactions that each exchange two to four F for Cl (half of it from InF₃ alone) and 0.33 eV (35%) for 4 reactions that form gaseous acetylacetonates. In the first two groups its values mostly lie above the enthalpies. On r²SCAN+rVV10's structures the four shares were 4, 8, 50 and 52% in HSE06-D3(BJ); 11, 10, 39 and 46% in rev-vdW-DF2; 43, 42, 41 and 53% in RPBE; 4, 5, 35 and 24% in ωB97M-V.", "Energies are electronic ones, extrapolated to no smearing, with no zero-point, thermal or entropy terms and no spin–orbit coupling. They hold for this slab and coverage, and the slab's size wasn't varied for this case.", "These are differences between minima. No barrier was calculated, nor any decomposition of the ligands, and each gas is the one written molecule, though some would condense or form larger ones."], "values": [{"quantity": "energy to take up the last ligand from its acid", "definition": "[the surface with 1 H on its Zr atom and 1 F fewer] + H₂ → [the surface with 2 H on its Zr atom and 2 F fewer] + HF", "eV": {"r²SCAN+rVV10": 2.26, "HSE06-D3(BJ)": 2.03, "rev-vdW-DF2": 2.18, "RPBE": 2.04, "ωB97M-V": 2.13}, "agreement": "The 4 methods with dispersion agree on the sign, and span 0.23 eV, or 10% of r²SCAN+rVV10's value. RPBE, without dispersion, has the same sign as r²SCAN+rVV10."}, {"quantity": "energy for the atom to leave with its ligands", "definition": "[the surface with 2 H on its Zr atom and 2 F fewer] → [the surface without its Zr atom and 4 F] + ZrH₂F₂", "eV": {"r²SCAN+rVV10": 3.52, "HSE06-D3(BJ)": 3.29, "rev-vdW-DF2": 2.8, "RPBE": 1.1, "ωB97M-V": 3.5}, "agreement": "The 4 methods with dispersion agree on the sign, and span 0.72 eV, or 20% of r²SCAN+rVV10's value. RPBE, without dispersion, has the same sign as r²SCAN+rVV10."}, {"quantity": "energy for the atom to leave as its plain halide", "definition": "[the starting surface] → [the surface without its Zr atom and 4 F] + ZrF₄", "eV": {"r²SCAN+rVV10": 3.45, "HSE06-D3(BJ)": 3.1, "rev-vdW-DF2": 2.56, "RPBE": 0.65, "ωB97M-V": 3.49}, "agreement": "The 4 methods with dispersion agree on the sign, and span 0.93 eV, or 27% of r²SCAN+rVV10's value. RPBE, without dispersion, has the same sign as r²SCAN+rVV10."}, {"quantity": "energy of the whole removal from this site", "definition": "[the starting surface] + 2 H₂ → [the surface without its Zr atom and 4 F] + ZrH₂F₂ + 2 HF", "eV": {"r²SCAN+rVV10": 8.08, "HSE06-D3(BJ)": 7.35, "rev-vdW-DF2": 7.11, "RPBE": 5.0, "ωB97M-V": 7.85}, "agreement": "The 4 methods with dispersion agree on the sign, and span 0.97 eV, or 12% of r²SCAN+rVV10's value. RPBE, without dispersion, has the same sign as r²SCAN+rVV10."}, {"quantity": "energy of the whole removal from the bulk crystal", "definition": "[one Zr atom's share of the bulk crystal] + 2 H₂ → ZrH₂F₂ + 2 HF", "eV": {"r²SCAN+rVV10": 7.22, "HSE06-D3(BJ)": 6.54, "rev-vdW-DF2": 6.44, "RPBE": 4.72, "ωB97M-V": 6.98}, "agreement": "The 4 methods with dispersion agree on the sign, and span 0.78 eV, or 11% of r²SCAN+rVV10's value. RPBE, without dispersion, has the same sign as r²SCAN+rVV10."}, {"quantity": "energy to take up the last ligand from another reagent", "definition": "[the surface with 1 H on its Zr atom and 1 F fewer] + SiH₄ → [the surface with 2 H on its Zr atom and 2 F fewer] + SiH₃F", "eV": {"r²SCAN+rVV10": 1.1, "HSE06-D3(BJ)": 1.03, "rev-vdW-DF2": 1.08, "RPBE": 1.07, "ωB97M-V": 1.03}, "agreement": "The 4 methods with dispersion agree on the sign, and span 0.07 eV, or 6% of r²SCAN+rVV10's value. RPBE, without dispersion, has the same sign as r²SCAN+rVV10."}, {"quantity": "energy of the whole removal from this site by that reagent", "definition": "[the starting surface] + 2 SiH₄ → [the surface without its Zr atom and 4 F] + ZrH₂F₂ + 2 SiH₃F", "eV": {"r²SCAN+rVV10": 5.77, "HSE06-D3(BJ)": 5.36, "rev-vdW-DF2": 4.91, "RPBE": 3.05, "ωB97M-V": 5.65}, "agreement": "The 4 methods with dispersion agree on the sign, and span 0.86 eV, or 15% of r²SCAN+rVV10's value. RPBE, without dispersion, has the same sign as r²SCAN+rVV10."}], "notes": ["In the search for the surface with 1 H on its Zr atom and 1 F fewer, the learned potential met a form 2.63 eV below the given one, in which a ligand broke up or bonded to another atom than a metal's, and which DFT didn't calculate. That potential is unreliable where electrons pass to such a metal: it put a hydride on ZrF₄ 2.2 eV lower with its H moved to an F, which in r²SCAN+rVV10 is 2.7 eV higher.", "With 1 H, 1 H lies under the surface, and no way there was calculated. So that state's energy isn't that of binding on top.", "In the search for the surface with 2 H on its Zr atom and 2 F fewer, the learned potential met a form 3.93 eV below its own lowest, in which a ligand broke up or bonded to another atom than a metal's, and which DFT didn't calculate. That potential is unreliable where electrons pass to such a metal: it put a hydride on ZrF₄ 2.2 eV lower with its H moved to an F, which in r²SCAN+rVV10 is 2.7 eV higher.", "With 2 H, a form with a ligand on a neighbouring atom may lie lower.", "With 2 H, 1 H lies under the surface, and no way there was calculated. So that state's energy isn't that of binding on top."], "states": {"about": "All of these are r²SCAN+rVV10's, unless a key names another method. An atom's number is its place in the cell, and a bonded neighbour is any atom within about 1.3 times the sum of the covalent radii. A slab's gap and edges are those of the whole thin slab at its k-points, surface states and underside included, so they aren't the material's own. Where a molecule has no bound empty level, its LUMO is a state of its box. The dipole is the whole cell's, and is positive where its positive end is on top. Numbers differ from state to state. Positions are those of the reacting atom, its ligands and their bonded neighbours, or of the atoms around a vacancy, with the vacuum along +z.", "each": [{"state": "the starting surface", "formula": "Zr₃₂F₁₂₈", "bonded_neighbours_Å": {"Zr25": "F143 1.87, F133 2.02, F110 2.03, F119 2.04, F124 2.05, F116 2.12"}, "bonds_that_tie_it_to_the_surface_Å": {"Zr25": [2.02, 2.03, 2.04, 2.05, 2.12]}, "bader_charges_e": {"Zr25": 2.88}, "gap_eV": {"r²SCAN+rVV10": 5.56, "HSE06-D3(BJ)": 7.06}, "band_edges_from_the_vacuum_eV": {"r²SCAN+rVV10": {"highest_filled": -10.82, "lowest_empty": -5.26}, "HSE06-D3(BJ)": {"highest_filled": -11.98, "lowest_empty": -4.92}}, "dipole_e_Å": 0.01, "positions_Å": "Zr25 15.18 11.83 17.91; F110 17.09 11.22 18.23; F116 15.98 12.85 16.23; F119 13.26 11.81 17.20; F124 15.23 10.32 16.52; F133 14.82 13.74 18.44; F143 14.66 11.03 19.52"}, {"state": "the surface with 1 H on its Zr atom and 1 F fewer", "formula": "Zr₃₂HF₁₂₇", "other_starts_relaxed_by_dft_lie_higher_by_eV": [0.07, 0.1, 0.17, 0.22], "bonded_neighbours_Å": {"Zr25": "F142 1.88, F132 1.91, F123 2.12, F116 2.17, F144 2.21, F110 2.27, H160 2.05"}, "bonds_that_tie_it_to_the_surface_Å": {"Zr25": [2.12, 2.17, 2.21, 2.27]}, "ligands'_bonds_to_metal_atoms_Å": ["H: H160–Zr23 1.99, H160–Zr25 2.05"], "rise_from_its_starting_place_Å": 0.0, "bader_charges_e": {"Zr25": 2.8, "H160": -0.55}, "gap_eV": {"r²SCAN+rVV10": 3.9, "HSE06-D3(BJ)": 4.98}, "dipole_e_Å": 0.0}, {"state": "the surface with 2 H on its Zr atom and 2 F fewer", "formula": "Zr₃₂H₂F₁₂₆", "other_starts_relaxed_by_dft_lie_higher_by_eV": [0.03, 0.05, 0.11, 0.13, 0.22], "bonded_neighbours_Å": {"Zr25": "H160 1.86, H159 2.05, F112 1.88, F124 2.12, F116 2.18, F132 2.20, F110 2.24"}, "bonds_that_tie_it_to_the_surface_Å": {"Zr25": [2.12, 2.18, 2.2, 2.24]}, "ligands'_bonds_to_metal_atoms_Å": ["H: H159–Zr23 1.98, H159–Zr25 2.05", "H: H160–Zr25 1.86"], "rise_from_its_starting_place_Å": 0.0, "bader_charges_e": {"Zr25": 2.63, "H159": -0.55, "H160": -0.5, "sum over the ligands": -1.05}, "gap_eV": {"r²SCAN+rVV10": 2.57, "HSE06-D3(BJ)": 3.57}, "band_edges_from_the_vacuum_eV": {"r²SCAN+rVV10": {"highest_filled": -7.83, "lowest_empty": -5.27}, "HSE06-D3(BJ)": {"highest_filled": -8.49, "lowest_empty": -4.92}}, "dipole_e_Å": 0.01, "positions_Å": "Zr23 11.28 11.24 17.03; Zr25 15.07 11.86 17.91; F110 16.88 10.61 18.34; F112 14.40 10.98 19.42; F116 15.90 12.89 16.18; F124 15.26 10.39 16.39; F132 13.90 13.71 18.15; H159 13.22 11.66 17.06; H160 16.23 13.09 18.67"}, {"state": "H₂", "formula": "H₂", "bonded_neighbours_Å": {"H1": "H2 0.74"}, "bader_charges_e": {"H1": 0.0, "H2": 0.0}}, {"state": "HF", "formula": "HF", "bonded_neighbours_Å": {"H1": "F2 0.92"}, "bader_charges_e": {"H1": 0.72, "F2": -0.72}}, {"state": "the surface without its Zr atom and 4 F", "formula": "Zr₃₁F₁₂₄", "other_starts_relaxed_by_dft_lie_higher_by_eV": [0.0, 0.06, 0.11, 0.2], "bonded_neighbours_Å": {"F121": "Zr27 1.91", "F129": "Zr24 1.89", "F109": "Zr21 1.89", "Zr24": "F139 1.89, F129 1.89, F114 2.02, F115 2.12, F140 2.15, F120 2.17", "Zr21": "F109 1.89, F137 1.89, F138 2.05, F110 2.08, F112 2.13, F124 2.15", "Zr23": "F144 1.86, F111 2.04, F113 2.07, F116 2.07, F132 2.08, F123 2.09", "Zr26": "F89 2.03, F69 2.04, F120 2.05, F91 2.05, F67 2.09, F131 2.10, F128 2.11", "F116": "Zr23 2.07, Zr7 2.21"}, "gap_eV": {"r²SCAN+rVV10": 5.34, "HSE06-D3(BJ)": 6.87}, "dipole_e_Å": -0.05, "positions_Å": "Zr21 18.72 9.60 18.00; Zr23 11.12 11.19 16.97; Zr24 13.94 15.61 17.89; Zr26 16.74 14.57 15.05; F109 17.22 10.01 19.06; F116 12.07 10.85 15.17; F121 15.20 10.43 16.27; F129 13.27 13.93 18.42"}, {"state": "ZrH₂F₂", "formula": "ZrH₂F₂", "bonded_neighbours_Å": {"Zr1": "H3 1.85, H2 1.85, F4 1.88, F5 1.88"}, "bader_charges_e": {"Zr1": 2.45, "H2": -0.55, "H3": -0.55, "F4": -0.68, "F5": -0.68}, "homo_lumo_gap_eV": {"r²SCAN+rVV10": 4.57, "HSE06-D3(BJ)": 5.55}, "positions_Å": "Zr1 8.16 8.30 7.95; H2 7.65 6.66 7.26; H3 6.69 9.26 8.56; F4 9.31 8.00 9.42; F5 8.98 9.30 6.58"}, {"state": "ZrF₄", "formula": "ZrF₄", "bonded_neighbours_Å": {"Zr1": "F5 1.90, F3 1.90, F2 1.90, F4 1.90"}, "bader_charges_e": {"Zr1": 2.75, "F5": -0.69}}, {"state": "SiH₄", "formula": "SiH₄", "bonded_neighbours_Å": {"Si1": "H2 1.48, H4 1.48, H3 1.48, H5 1.48"}, "bader_charges_e": {"Si1": 2.77, "H5": -0.69}}, {"state": "SiH₃F", "formula": "SiH₃F", "bonded_neighbours_Å": {"Si1": "H3 1.48, H2 1.48, H4 1.48, F5 1.60"}, "bader_charges_e": {"Si1": 2.96, "H4": -0.7, "F5": -0.87}}]}, "run_times": ["r²SCAN+rVV10 relaxation in our DFT code, with the learned potential PET-MAD choosing the steps, 22 runs (155 to 160 atoms): 52 to 213 s each on 16 vCPUs (AMD EPYC, AMD EPYC 9755, Intel Xeon).", "r²SCAN+rVV10 single point in our DFT code, with a search for lower electronic states, 22 runs (155 to 160 atoms): 105 to 379 s each on 16 vCPUs (AMD EPYC, AMD EPYC 9755, Intel Xeon).", "search for low forms with the learned potential PET-MAD and D3(BJ), 5 runs (155 to 160 atoms): 1,543 to 3,821 s each on 16 vCPUs (AMD EPYC, Intel Xeon).", "search for low forms with the learned potential PET-MAD and D3(BJ), 3 runs (155 to 160 atoms): 2,904 to 3,748 s each on 32 vCPUs (AMD EPYC).", "rev-vdW-DF2 single point in our DFT code, with a search for lower electronic states, 5 runs (155 to 160 atoms): 51 to 175 s each on 16 vCPUs (AMD EPYC, AMD EPYC 9755, Intel Xeon).", "RPBE single point in our DFT code, with a search for lower electronic states, 5 runs (155 to 160 atoms): 42 to 349 s each on 16 vCPUs (AMD EPYC, AMD EPYC 9755, Intel Xeon).", "HSE06-D3(BJ) single point in our DFT code, with a search for lower electronic states, 2 runs (155 to 160 atoms): 21 to 23 s each on one H200.", "ωB97M-V single point in our DFT code, with a search for lower electronic states (160 atoms): 59 s on one H200.", "HSE06-D3(BJ) single point in our DFT code, with a search for lower electronic states, 2 runs (155 to 160 atoms): 21 to 22 s each on one H100.", "ωB97M-V single point in our DFT code, with a search for lower electronic states, 3 runs (155 to 160 atoms): 62 to 64 s each on one H100.", "HSE06-D3(BJ) single point in our DFT code, with a search for lower electronic states (160 atoms): 663 s on 16 vCPUs (Intel Xeon).", "ωB97M-V single point in our DFT code, with a search for lower electronic states (160 atoms): 7,257 s on 16 vCPUs (Intel Xeon).", "search for a molecule's low forms with the learned potential OrbMol-v2, 6 runs (2 to 5 atoms): 13 to 17 s each on 8 vCPUs (AMD EPYC, Intel Xeon).", "r²SCAN+rVV10 relaxation of a molecule in our DFT code, with the learned potential OrbMol-v2 choosing the steps, 6 runs (2 to 5 atoms): 10 to 37 s each on 16 vCPUs (AMD EPYC, Intel Xeon).", "r²SCAN+rVV10 single point of a molecule in our DFT code, with a search for lower electronic states, 6 runs (2 to 5 atoms): 32 to 107 s each on 8 vCPUs (AMD EPYC, Intel Xeon).", "rev-vdW-DF2 single point of a molecule in our DFT code, with a search for lower electronic states, 6 runs (2 to 5 atoms): 16 to 57 s each on 8 vCPUs (AMD EPYC, Intel Xeon).", "RPBE single point of a molecule in our DFT code, with a search for lower electronic states, 6 runs (2 to 5 atoms): 8 to 31 s each on 8 vCPUs (AMD EPYC, Intel Xeon).", "HSE06-D3(BJ) single point of a molecule in our DFT code, with a search for lower electronic states, 5 runs (2 to 5 atoms): 19 to 72 s each on 8 vCPUs (AMD EPYC, Intel Xeon).", "ωB97M-V single point of a molecule in our DFT code, with a search for lower electronic states, 4 runs (2 to 5 atoms): 66 to 215 s each on 8 vCPUs (AMD EPYC).", "a run of our DFT code that needed more memory (5 atoms): 154 s on 8 vCPUs (Intel Xeon).", "ωB97M-V single point of a molecule in our DFT code, with a search for lower electronic states (5 atoms): 103 s on 16 vCPUs (Intel Xeon).", "HSE06-D3(BJ) single point of a molecule in our DFT code, with a search for lower electronic states (5 atoms): 12 s on one H200.", "ωB97M-V single point of a molecule in our DFT code, with a search for lower electronic states (5 atoms): 14 s on one H200.", "r²SCAN+rVV10 single point of the bulk crystal in our DFT code, with a search for lower electronic states (30 atoms): 18 s on 16 vCPUs (AMD EPYC).", "rev-vdW-DF2 single point of the bulk crystal in our DFT code, with a search for lower electronic states (30 atoms): 11 s on 16 vCPUs (AMD EPYC).", "RPBE single point of the bulk crystal in our DFT code, with a search for lower electronic states (30 atoms): 10 s on 16 vCPUs (AMD EPYC).", "HSE06-D3(BJ) single point of the bulk crystal in our DFT code, with a search for lower electronic states (30 atoms): 23 s on one H200.", "ωB97M-V single point of the bulk crystal in our DFT code, with a search for lower electronic states (30 atoms): 36 s on one H200."]}